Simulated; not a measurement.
{"formula": "Ni8RhS8", "space_group": "Fm-3m", "property": "relaxed structure and formation energy", "method": {"name": "r²SCAN", "program": "dft", "known_error": "On magnetic metals in our tests, it missed measured formation enthalpies by 0.08 eV per atom and volumes by 2% on average. Its competing phases and elements may have used any of our builds. Put on one zero, their energies agreed within 0.13 meV per atom in nine of ten, but about one magnetic run in fifty ended in another state."}, "notes": ["A learned potential took the relaxation's first steps, and DFT finished it. No distortion of lower symmetry was looked for, except any that an order of spins or orbitals brings, so the crystal may be unstable against one.", "The hull is built from a list of measured and predicted phases of these elements, in the same method. Most of those were relaxed by a learned potential and then loosely by DFT, which in a few left the potential's cell as it was.", "In our tests the cohesive energies of 22 transition metals missed by 0.4 eV per atom on average, and a compound carries its elements' errors in proportion.", "The states at the Fermi level are averaged over about 0.1 eV.", "A label such as S1 counts that element's sites, in the structure's order.", "The formation energy is relative to ferromagnetic fcc Ni, fcc Rh and orthorhombic S₈.", "Our list of phases has no other structure of this formula, so none was compared."], "caution": "Some of these results are doubtful; see the notes after them.", "values": {"formation_energy_eV_per_atom": -0.488, "energy_above_hull_meV_per_atom": 0, "cohesive_energy_eV_per_atom": 4.39, "band_gap_eV": 0.0, "states_at_fermi_level_per_eV_per_atom": 0.74, "unenhanced_sommerfeld_coefficient_mJ_per_K2_per_mol_of_atoms": 1.75, "density_g_per_cm3": 5.51, "volume_Å3_per_atom": 14.69, "magnetic_order": "ferromagnetic", "kind_of_order_is_decided_in_this_method": false, "net_moment_μB_per_formula_unit": 3.68, "dimensions_of_bonding": 3, "is_polar": false, "nearest_neighbours_Å": {"Ni–S": 2.13, "Rh–S": 2.42}, "neighbours": {"Ni": "4 S (1 at 2.13 and 3 at 2.22 Å) and 3 Ni at 2.54 Å [NiS₄ tetrahedron]", "Rh": "6 S at 2.42 Å [RhS₆ octahedron]", "S1": "4 Ni at 2.13 Å", "S2": "4 Ni at 2.22 Å and 1 Rh at 2.42 Å"}, "lowest_mixture_of_other_formulas": [{"formula": "NiS", "space_group": "P6_3/mmc", "share_of_atoms": 0.471, "formation_energy_eV_per_atom": -0.486}, {"formula": "Ni3S2", "space_group": "R32", "share_of_atoms": 0.392, "formation_energy_eV_per_atom": -0.432, "structure_is_from": "the Materials Project"}, {"formula": "Rh3S4", "space_group": "C2/m", "share_of_atoms": 0.137, "formation_energy_eV_per_atom": -0.619, "structure_is_from": "the Materials Project"}], "energy_above_that_mixture_meV_per_atom": -5}, "structure": {"cell": {"a": 9.997}, "sites": [["Ni", "32f", 0.373, 0.373, 0.373], ["Rh", "4a", 0, 0, 0], ["S", "8c", 0.25, 0.25, 0.25], ["S", "24e", 0.2426, 0, 0]], "relaxed_in": "r²SCAN", "before_relaxation": {"source": "a guess, made by putting other elements into another crystal's structure, and relaxing or resizing it with learned potentials", "space_group": "Fm-3m", "cell": {"a": 9.969}, "sites": [["Ni", "32f", 0.3741, 0.3741, 0.3741], ["Rh", "4a", 0, 0, 0], ["S", "8c", 0.25, 0.25, 0.25], ["S", "24e", 0.2418, 0, 0]]}}, "notes_on_the_results": {"notes": ["Through its 4 S, Ni shares edges with 3 Ni, and corners with 6 Ni (Ni–S–Ni 108 to 109°) and 3 Rh. Through its 6 S, Rh shares corners with 24 Ni.", "The relaxed crystal is itself among the listed phases, one built by analogy with a form of Co₈RhS₈.", "The magnetic order is undecided, since the lowest states are too close to rank with confidence. DFT often gives a metal weak moments that the real one lacks, so this one's may not be real."]}, "run_times": {"relaxation_and_ground_state": ["The learned potential PET-OMat, first guess at the structure, which DFT may not use (17 atoms): 12 s on 4 vCPUs (AMD EPYC).", "r²SCAN single point, 14 runs (17 atoms): from 8 s (5×5×5 k-mesh, light settings) to 40 s (5×5×5 k-mesh, spin-polarised, light settings) on 4 vCPUs (AMD EPYC), summing to 6.2 min.", "r²SCAN single point, 17 runs (spin-polarised): from 11 s (17 atoms, 7×7×7 k-mesh) to 33 s (34 atoms, 216 k-points) on 16 vCPUs (AMD EPYC), summing to 5.3 min.", "r²SCAN relaxation (17 atoms, 6×6×6 k-mesh, spin-polarised, 5 steps): 12 s on 16 vCPUs (AMD EPYC).", "r²SCAN single point with band energies (17 atoms, 432 k-points, bands at 45 k-points, spin-polarised): 20 s on 16 vCPUs (AMD EPYC).", "Together these used 2.0 vCPU-hours."]}}